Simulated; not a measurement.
{"formula": "AgInTe2", "space_group": "I-42d", "property": "the electronic and static permittivities, Born charges and optical vibrations at Γ", "method": {"name": "the dielectric response, starting from the crystal as relaxed in HSE06+D3", "program": "our DFT code", "as_run": ["Our DFT code calculated the response to a field and the vibrations at Γ by perturbation theory in HSE06+D3, for the relaxed crystal. The force constants come from a coarser k-mesh than usual, and are corrected by the change that r²SCAN shows between the two."], "in_general": "Perturbation theory gives the electronic permittivity and, except in most magnets, the Born charges. Where it can't take the ground state's functional, another stands in. Harmonic vibrations give the ions' part. Against measurements, r²SCAN's electronic permittivity was typically 5% off (HSE06's 2%), at worst 31% high or 66% low, and the top frequency 3%. Across 120 crystals, r²SCAN's static permittivity was typically 4% off below 20, and 21% above. Our DFT code gives the electrons' response and force constants. A repeat uses VASP. Our own scripts take slopes where runs give only forces or Berry phases, impose symmetry and sum rules, find the modes, and apply Gonze and Lee's formulas."}, "notes": ["Our DFT code calculated the response to a field and the vibrations at Γ by perturbation theory in HSE06+D3, for the relaxed crystal. The force constants come from a coarser k-mesh than usual, and are corrected by the change that r²SCAN shows between the two."], "caution": "Some of these results are doubtful; see the notes after them.", "values": {"electronic_permittivity": null, "static_permittivity": null, "refractive_index": null, "birefringence": null, "lowest_optical_vibration_at_Γ_in_cm⁻¹": null, "highest_vibration_at_Γ_without_the_longitudinal_shift_in_cm⁻¹": null, "highest_vibration_at_Γ_with_the_longitudinal_shift_in_cm⁻¹": null}, "structure": {"cell": {"a": 6.411, "c": 12.586}, "sites": [["Ag", "4a", 0, 0, 0], ["In", "4b", 0, 0, 0.5], ["Te", "8d", 0.2474, 0.25, 0.125]], "relaxed_in": "HSE06+D3", "starting_structure": "a measured one from the Crystallography Open Database"}, "notes_on_the_results": {"notes": ["This tool's values are printed only as calculated, and are too unsure to count as results. The response to a field didn't converge with the k-points of our usual mesh, and no finer one was run.", "Electronic permittivity ε∞, with the ions held: 7.73 in the plane of a and b and 7.78 along c, with a mean of 7.75. Well below the gap and above the vibrations, the mean gives a refractive index of 2.784, and the birefringence is 0.009, with the higher index for a field along c.", "Born charges in e, as means over directions: Ag +1.08, In +2.72, Te −1.90 (principal values −2.55, −1.70 and −1.46).", "Static permittivity, with the ions free and the cell held: 9.55 in the plane of a and b and 10.3 along c, with a mean of 9.79. Of the 2.04 that the ions add to the mean, 0.74 comes from the vibration at 177 cm⁻¹ (kinetic energy 57% In and 41% Te), 0.35 from that at 141 cm⁻¹ (54% Te and 41% Ag) and 0.35 from that at 180 cm⁻¹ (58% Te and 41% In). The lowest vibration that adds 0.1 or more is at 44 cm⁻¹ (36% Ag, 35% Te and 29% In), and adds 0.12. The polar vibrations' mean frequency, weighted by what each adds and taken over inverse squares, is 122 cm⁻¹.", "Optical vibrations at Γ, without the longitudinal shift, in cm⁻¹: 27* (×2), 44*, 52, 53* (×2), 113* (×2), 125, 126, 132, 141*, 145* (×2), 145, 177* (×2), 180*, 180, 181* (×2). Those marked * are infrared-active. The lowest one's kinetic energy is 49% Ag and 41% Te, and the highest one's 53% Te and 46% In. With the field that a long polar wave brings, the highest frequency in any direction is 193 cm⁻¹."], "on_the_method": {"caveats": ["This tool's values are printed only as calculated, and are too unsure to count as results."]}}, "run_times": {"this_calculation": ["Our DFT code, HSE06+D3 DFPT Γ-point phonons with their ground state (8 atoms, 16 k-points): 4.4 min on 16 vCPUs (AMD EPYC).", "Our DFT code, r²SCAN DFPT Γ-point phonons with their ground state (8 atoms, 16 k-points): 85 s on 4 vCPUs (AMD EPYC).", "Our DFT code, r²SCAN DFPT Γ-point phonons with their ground state (8 atoms, 147 k-points): 2.5 min on 16 vCPUs (AMD EPYC).", "Our DFT code, HSE06 single point (8 atoms, 32 k-points): 28 s on 16 vCPUs (AMD EPYC).", "Our DFT code, HSE06 DFPT permittivity and Born charges with their ground state (8 atoms, 32 k-points): 7.0 min on 32 vCPUs (AMD EPYC).", "Our DFT code, r²SCAN DFPT permittivity and Born charges with their ground state (8 atoms, 32 k-points): 3.3 min on 4 vCPUs (Intel Xeon).", "Our DFT code, r²SCAN DFPT permittivity and Born charges with their ground state, 2 runs (8 atoms): 4.3 min (147 k-points, 320-point k-mesh for the field's response in a reduced basis) and 5.4 min (600 k-points, 600-point k-mesh for the field's response in a reduced basis) on 16 vCPUs.", "Together these used 8.6 vCPU-hours."]}}